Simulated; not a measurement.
{"formula": "CsFeMo2O8", "space_group": "P-3", "property": "Raman spectrum", "method": {"name": "harmonic modes at Γ, from force constants by displacements in r²SCAN+U, and Raman tensors by perturbation theory in PBEsol, with Placzek's formula for a powder's areas at 532 nm and 300 K, off resonance", "program": "The DFT code, with our own scripts for the modes, their symmetries and their areas", "known_error": "In our tests on 11 magnets with a gap, ten of them with a U, half of 62 measured Raman lines were met within 1.2%, and nine in ten within 3.8%."}, "notes": ["Strongest means of largest area. Widths aren't calculated, and a narrow line may stand taller.", "At third order the DFT code takes a magnet only in a GGA without a U, whose gap is usually far too narrow, and the response may then be several times too large. So the lines' areas, the permittivity and any longitudinal frequency are unsettled, and nothing that rests on them counts as a value.", "Only a few kinds of bond are examined in naming a mode's motion, so it may also stretch others.", "The magnetic order has less symmetry than the atoms, and the modes are averaged over its domains, so any splitting that it causes is left out.", "Scattering by magnons is left out.", "The remaining notes are on the crystal's structure and ground state.", "In our tests on oxides, the gap in r²SCAN with a U missed measured ones by 0.5 eV on average, and was about as often too wide as too narrow.", "r²SCAN+U can choose the wrong magnetic order, or give one to a crystal that really has none."], "caution": "Some of these results are doubtful; see the notes after them.", "structure": {"cell": {"a": 5.567, "c": 8.219}, "sites": [["Cs", "1a", 0, 0, 0], ["Fe", "1b", 0, 0, 0.5], ["Mo", "2d", "1/3", "2/3", 0.2928], ["O", "2d", "1/3", "2/3", 0.083], ["O", "6g", 0.0882, 0.3248, 0.3577]], "relaxed_in": "r²SCAN+U (U = 2.5 eV on Fe and 2.7 eV on Mo)", "starting_structure": "a calculated one from the Materials Project"}, "values": {"lines_allowed_by_symmetry": 10, "strongest_line_cm-1": null, "strongest_line_percent_of_area": null, "strongest_line_efficiency_1e-9_per_cm_per_sr": null, "total_efficiency_1e-9_per_cm_per_sr": null, "lines": [{"frequency_cm-1": 59, "symmetry": "Eg", "area_percent_of_strongest": null, "kinetic_energy_and_motion": "O 70%, Mo 30%"}, {"frequency_cm-1": 104, "symmetry": "Ag", "area_percent_of_strongest": null, "kinetic_energy_and_motion": "O 51%, Mo 49%; shifts MoO₄ groups"}, {"frequency_cm-1": 155, "symmetry": "Eg", "area_percent_of_strongest": null, "kinetic_energy_and_motion": "O 72%, Mo 28%"}, {"frequency_cm-1": 217, "symmetry": "Ag", "area_percent_of_strongest": null, "kinetic_energy_and_motion": "O 72%, Mo 28%; turns MoO₄ groups"}, {"frequency_cm-1": 333, "symmetry": "Eg", "area_percent_of_strongest": null, "kinetic_energy_and_motion": "O 89%; bends MoO₄ groups"}, {"frequency_cm-1": 357, "symmetry": "Ag", "area_percent_of_strongest": null, "kinetic_energy_and_motion": "O 96%; bends MoO₄ groups"}, {"frequency_cm-1": 362, "symmetry": "Eg", "area_percent_of_strongest": null, "kinetic_energy_and_motion": "O 90%; bends MoO₄ groups"}, {"frequency_cm-1": 771, "symmetry": "Eg", "area_percent_of_strongest": null, "kinetic_energy_and_motion": "O 79%, Mo 21%; stretches Mo–O antisymmetrically"}, {"frequency_cm-1": 954, "symmetry": "Ag", "area_percent_of_strongest": null, "kinetic_energy_and_motion": "O 82%, Mo 18%; stretches Mo–O antisymmetrically"}, {"frequency_cm-1": 965, "symmetry": "Ag", "area_percent_of_strongest": null, "kinetic_energy_and_motion": "O 99%; stretches Mo–O symmetrically"}], "optical_modes_by_where_symmetry_allows_them": {"Raman": "5Ag + 5Eg", "infrared": "6Au + 6Eu"}, "mean_electronic_permittivity_in_PBEsol": null}, "ground_state": {"method": "r²SCAN+U", "program": "dft", "energy_above_hull_meV_per_atom": 0, "magnetic_order": "antiferromagnetic"}, "notes_on_the_results": {"notes": ["By the unsettled areas, the line of largest area, at 965 cm⁻¹ and of symmetry Ag, has an efficiency of 1760 × 10⁻⁹ per cm and steradian, and 35% of the area of all the lines. Together, they have 5096 × 10⁻⁹ per cm and steradian.", "The line at 771 cm⁻¹ is 93% as strong as the strongest, so a small error could make them change places.", "In the vibration at 965 cm⁻¹, with the largest move of an atom taken as 0.1 Å, the first-order changes of length include +0.08 to +0.11 Å for Mo–O (1.72 to 1.78 Å long, and changing most at 1.72), −0.07 Å for Fe–O (2.00 Å long) and −0.02 to −0.01 Å for Cs–O (3.29 to 3.36 Å long, and changing most at 3.29).", "For the three strongest lines by the unsettled areas, the sites with at least 15% of the kinetic energy are: O2 (65%) and O1 (34%) in the Ag line at 965 cm⁻¹; O2 (79%) and Mo (21%) in the Eg line at 771 cm⁻¹; O2 (72%) and O1 (19%) in the Eg line at 362 cm⁻¹. An element's sites are numbered in the structure's order.", "With a least direct gap of only 1.14 eV in PBEsol, the Raman strengths are rough, and in our test a gap of 1.2 eV gave ZnO the wrong strongest line. They grow fast as a gap narrows, so any error in the gap shows in them, and a laser of 2.33 eV that is near the real gap, or above it, gives other strengths, by resonance.", "A separate calculation of its harmonic spectrum, by frozen waves, found no imaginary mode at its own wavevectors."]}, "run_times": {"this_property": ["r²SCAN+U finite-difference Γ-point phonons with their ground state (24 atoms, 45 k-points, spin-polarised): 10 min on 16 vCPUs (AMD EPYC).", "PBEsol single point, 3 runs (24 atoms, spin-polarised): from 8 s (24 k-points) to 43 s (96 k-points) on 16 vCPUs (Intel Xeon), summing to 60 s.", "PBEsol DFPT Raman tensors and χ⁽²⁾ with their ground state (24 atoms, 36 k-points, 96-point k-mesh for the field's response in a reduced basis, spin-polarised): 84 min on 16 vCPUs (Intel Xeon).", "PBEsol single point with band energies, 2 runs (24 atoms, 96 k-points, spin-polarised): 37 s (bands at 59 k-points) and 74 s (bands at 125 k-points) on 16 vCPUs (Intel Xeon).", "Together these used 26 vCPU-hours."]}}